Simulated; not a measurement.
{"formula": "CoTi4S8", "space_group": "C2/m", "property": "vacancy", "of": {"defect": "S vacancy", "site": ["S", "4i", 0.4562, 0, 0.666], "charge": 0}, "method": {"name": "r²SCAN supercell, relaxed in a fixed cell", "program": "dft", "known_error": "In 25 pure metals the vacancy's energy was 0.3 eV from the measured one on average and up to 1.1 eV off; no alloy or metallic compound was checked, and of magnetic compounds only two oxides, whose O vacancies were 0.3 and 0.9 eV too high."}, "notes": ["It is in a ferromagnetic supercell of 52 atoms that repeats every 10.7 Å.", "In the compound the chemical potential of S is at most its element's, and wherever it is lower, the vacancy costs less by as much.", "An element's sites are numbered in the order in which the structure lists them.", "The remaining notes are on the crystal's structure and ground state.", "Without a U, r²SCAN can turn an insulating sulfide or selenide with moments into a metal, as r²SCAN did GaV₄S₈ in our tests, though most such metals had no gap in HSE06 either.", "r²SCAN can give a metal moments that are too large, or that the real one lacks, and can choose the wrong order."], "caution": "The crystal's structure or ground state is in some doubt; see the notes after the results.", "values": {"formation_energy_with_its_atom_put_in_its_element_eV": 2.45, "the_same_with_no_atom_moved_eV": 3.47, "element_as": "orthorhombic S₈ (space group Fddd)", "change_of_net_moment_muB": -1.8}, "structure": {"cell": {"a": 11.382, "b": 6.829, "c": 8.179, "beta": 133.77}, "sites": [["Co", "2a", 0, 0, 0], ["Ti", "4h", 0, 0.258, 0.5], ["Ti", "4i", 0.2565, 0, 0.005], ["S", "4i", 0.0359, 0, 0.3289], ["S", "4i", 0.4562, 0, 0.666], ["S", "8j", 0.2067, 0.2464, 0.1669]], "relaxed_in": "r²SCAN", "starting_structure": "a calculated one from the Materials Project"}, "ground_state": {"method": "r²SCAN", "program": "dft", "energy_above_hull_meV_per_atom": 0, "magnetic_order": "ferromagnetic", "kind_of_order_is_decided_in_this_method": false}, "notes_on_the_results": {"notes": ["Of the sites that DFT relaxed, the cheapest is S2.", "Relaxing moves the nearest atoms: 3 Ti by 0.35 Å outwards.", "A learned potential (PET-OMat) gave DFT its first guesses, and found no other low minimum by pushing the atoms around this vacancy. From the undistorted crystal, DFT reached the same energy. Also relaxed: S1, 0.14 eV higher (its largest move is Ti's 0.36 Å); S3, 0.24 eV higher (its largest move is Ti's 0.35 Å). Part of that comparison is only on the relaxation's coarser k-points.", "The remaining notes are on the crystal's structure and ground state.", "The magnetic order is undecided, since the lowest states are too close to rank with confidence."]}, "run_times": {"this_property": ["The learned potential PET-OMat, relaxations of a supercell with a vacancy (51 atoms, 3 defect positions): 38 s on 16 vCPUs (AMD EPYC).", "r²SCAN relaxation in a fixed cell, 7 runs (16 k-points, spin-polarised): from 48 s (51 atoms, 5 steps) to 2.3 min (51 atoms, 7 steps) on 16 vCPUs (AMD EPYC), summing to 11 min.", "r²SCAN single point, 6 runs (spin-polarised): from 37 s (51 atoms, 16 k-points) to 4.1 min (51 atoms, 180 k-points) on 16 vCPUs (AMD EPYC), summing to 12 min.", "r²SCAN single point (13 atoms, 4×4×4 k-mesh, spin-polarised): 17 s on 4 vCPUs (AMD EPYC).", "Together these used 6.2 vCPU-hours.", "Its runs, timed or not, include those on the perfect crystal, but not any shared ones behind its element's energy."]}}